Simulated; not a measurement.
{"formula": "MnGa", "space_group": "P4/mmm", "property": "plasma frequency and Fermi velocity", "method": {"name": "r²SCAN", "program": "The DFT code and BoltzTraP2 26.3.1", "known_error": "In our tests on 28 metals, its plasma frequencies missed the measured ones by 13% in the median and were mostly too high, most of all in the magnets Fe and FeSn, at 1.7 and 2.6 times the measured."}, "notes": ["BoltzTraP2 interpolated the bands from 315 irreducible k-points. The sums over the Fermi surface are at 300 K, without spin–orbit coupling. The plasma frequency is Drude's, unscreened. All electrons are taken to have one mean free path λ, which isn't calculated. Correlations that make electrons heavier are left out.", "These are the figures of the magnetic order that is given, and can change much with that order.", "The remaining notes are on the crystal's structure and ground state.", "r²SCAN can give a metal moments that are too large, or that the real one lacks, and can choose the wrong order.", "r²SCAN's large moments on Mn made several metals' volumes over 5% too large in our tests."], "caution": "The crystal's structure or ground state is in some doubt; see the notes after the results.", "values": {"plasma_frequency_eV": 3.68, "rms_fermi_velocity_1e5_m_per_s": 4.72, "resistivity_times_mean_free_path_1e-16_ohm_m2": 18.9, "lowest_plasma_frequency_eV": 3.13, "highest_plasma_frequency_eV": 4.59, "resistivity_times_mean_free_path_along_best_axis_1e-16_ohm_m2": 12.2, "resistivity_times_mean_free_path_along_worst_axis_1e-16_ohm_m2": 26.2}, "structure": {"cell": {"a": 2.78, "c": 3.654}, "sites": [["Mn", "1a", 0, 0, 0], ["Ga", "1d", 0.5, 0.5, 0.5]], "relaxed_in": "r²SCAN", "starting_structure": "a calculated one from the Materials Project"}, "ground_state": {"method": "r²SCAN", "program": "dft", "energy_above_hull_meV_per_atom": 0, "magnetic_order": "antiferromagnetic"}, "notes_on_the_results": {"notes": ["The plasma frequency is 3.13 eV in the ab plane and 4.59 along c, with a root mean square of 3.68.", "The resistivity times λ is 26.2 × 10⁻¹⁶ Ω m² in the ab plane and 12.2 along c, with a harmonic mean of 18.9.", "The remaining notes are on the crystal's structure and ground state.", "Against the structure on which the magnetic orders were first compared, the lowest one's relaxation strains the crystal by up to 3.6%."]}, "run_times": {"this_property": ["r²SCAN single point with band energies, 3 runs (4 atoms, 3,888 k-points, spin-polarised): from 12 s (bands at 140 k-points) to 17 s (bands at 320 k-points) on 16 vCPUs, summing to 42 s.", "BoltzTraP2, band interpolation and Boltzmann transport, 2 runs (4 atoms, 6 bands): 7 s (140 irreducible k-points) and 8 s (315 irreducible k-points) on 4 vCPUs (Intel Xeon).", "Together these used 12 vCPU-minutes."]}}